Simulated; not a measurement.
{"formula": "Sr2MnNbO6", "space_group": "C2/m", "property": "infrared spectrum", "method": {"name": "r²SCAN+U (U = 1.7 eV on Mn), from the harmonic vibrations at Γ and the Born charges, with those charges from Berry phases, and with the electronic permittivity in HSE06", "program": "dft", "known_error": "In our tests of r²SCAN on 200 measured infrared and Raman lines of 41 crystals, half of the frequencies were within 1.6% and nine in ten within 7%, soft ones worst, but no intensity was compared with a measurement; none of those tests was on a magnet."}, "notes": ["In our tests HSE06's electronic permittivity was 5% below the measured one in MnO, and 7 to 25% below PBEsol+U's in four oxides.", "By symmetry, the optical modes are 6Ag + 6Bg, seen in Raman spectra alone; and 5Au + 10Bu, seen in infrared spectra alone.", "Only a few kinds of bond are examined in naming a mode's motion, so it may also stretch others.", "The lines are at their harmonic, transverse frequencies, and a negative one is imaginary. Stability away from Γ wasn't calculated. Intensities are areas, averaged over directions and for a mole of the formula as it's written. A relative one has the largest as 100, and is null where symmetry forbids the line. Brackets give the direction of the field that is absorbed. Only the main shares of the kinetic energy are given.", "The remaining notes are on the crystal's structure and ground state.", "In our tests on oxides, the gap in r²SCAN with a U missed measured ones by 0.5 eV on average, and was about as often too wide as too narrow.", "r²SCAN+U can choose the wrong magnetic order, or give one to a crystal that really has none."], "caution": "Some of these results are doubtful; see the notes after them.", "values": {"infrared_active_lines": 15, "strongest_line_cm-1": null, "as_calculated_for_the_unstable_structure": {"strongest_line_cm-1": 580, "its_intensity_km_per_mol": 2096, "total_intensity_km_per_mol": 13924, "highest_polar_longitudinal_frequency_cm-1": 802, "lines": [{"frequency_cm-1": -46, "symmetry": "Bg", "relative_intensity": null, "raman_active": true, "kinetic_energy": "O 90%"}, {"frequency_cm-1": -32, "symmetry": "Bg", "relative_intensity": null, "raman_active": true, "kinetic_energy": "O 91%"}, {"frequency_cm-1": 129, "symmetry": "Bu (⊥ b)", "relative_intensity": 28, "raman_active": false, "kinetic_energy": "Sr 55%, O 32%"}, {"frequency_cm-1": 130, "symmetry": "Bg", "relative_intensity": null, "raman_active": true, "kinetic_energy": "Sr 91%"}, {"frequency_cm-1": 136, "symmetry": "Bu (⊥ b)", "relative_intensity": 19, "raman_active": false, "kinetic_energy": "Sr 56%, O 25%"}, {"frequency_cm-1": 144, "symmetry": "Bg", "relative_intensity": null, "raman_active": true, "kinetic_energy": "Sr 90%"}, {"frequency_cm-1": 149, "symmetry": "Ag", "relative_intensity": null, "raman_active": true, "kinetic_energy": "Sr 96%"}, {"frequency_cm-1": 162, "symmetry": "Au (∥ b)", "relative_intensity": 12, "raman_active": false, "kinetic_energy": "Sr 58%, O 17%, Nb 15%"}, {"frequency_cm-1": 168, "symmetry": "Ag", "relative_intensity": null, "raman_active": true, "kinetic_energy": "O 97%"}, {"frequency_cm-1": 210, "symmetry": "Bu (⊥ b)", "relative_intensity": 59, "raman_active": false, "kinetic_energy": "O 70%, Mn 25%"}, {"frequency_cm-1": 221, "symmetry": "Bu (⊥ b)", "relative_intensity": 45, "raman_active": false, "kinetic_energy": "Mn 56%, O 36%"}, {"frequency_cm-1": 242, "symmetry": "Au (∥ b)", "relative_intensity": 76, "raman_active": false, "kinetic_energy": "O 82%"}, {"frequency_cm-1": 261, "symmetry": "Bu (⊥ b)", "relative_intensity": 8, "raman_active": false, "kinetic_energy": "O 92%"}, {"frequency_cm-1": 283, "symmetry": "Bu (⊥ b)", "relative_intensity": 55, "raman_active": false, "kinetic_energy": "O 66%, Nb 32%"}, {"frequency_cm-1": 303, "symmetry": "Au (∥ b)", "relative_intensity": 53, "raman_active": false, "kinetic_energy": "O 69%, Nb 30%"}, {"frequency_cm-1": 330, "symmetry": "Bu (⊥ b)", "relative_intensity": 29, "raman_active": false, "kinetic_energy": "Nb 59%, O 32%"}, {"frequency_cm-1": 379, "symmetry": "Au (∥ b)", "relative_intensity": 5, "raman_active": false, "kinetic_energy": "Mn 69%, Nb 19%"}, {"frequency_cm-1": 384, "symmetry": "Bu (⊥ b)", "relative_intensity": 13, "raman_active": false, "kinetic_energy": "Mn 64%, Nb 19%, O 17%"}, {"frequency_cm-1": 409, "symmetry": "Bg", "relative_intensity": null, "raman_active": true, "kinetic_energy": "O 99%"}, {"frequency_cm-1": 410, "symmetry": "Ag", "relative_intensity": null, "raman_active": true, "kinetic_energy": "O 100%"}, {"frequency_cm-1": 436, "symmetry": "Bg", "relative_intensity": null, "raman_active": true, "kinetic_energy": "O 100%"}, {"frequency_cm-1": 507, "symmetry": "Ag", "relative_intensity": null, "raman_active": true, "kinetic_energy": "O 100%", "motion": "stretches Nb–O and Mn–O"}, {"frequency_cm-1": 551, "symmetry": "Bu (⊥ b)", "relative_intensity": 63, "raman_active": false, "kinetic_energy": "O 90%", "motion": "stretches Nb–O"}, {"frequency_cm-1": 560, "symmetry": "Ag", "relative_intensity": null, "raman_active": true, "kinetic_energy": "O 100%", "motion": "stretches Nb–O and Mn–O"}, {"frequency_cm-1": 574, "symmetry": "Bu (⊥ b)", "relative_intensity": 99, "raman_active": false, "kinetic_energy": "O 96%", "motion": "stretches Mn–O and Nb–O"}, {"frequency_cm-1": 580, "symmetry": "Au (∥ b)", "relative_intensity": 100, "raman_active": false, "kinetic_energy": "O 97%", "motion": "stretches Mn–O and Nb–O"}, {"frequency_cm-1": 824, "symmetry": "Ag", "relative_intensity": null, "raman_active": true, "kinetic_energy": "O 100%", "motion": "stretches Nb–O and Mn–O"}]}}, "structure": {"cell": {"a": 7.74, "b": 7.836, "c": 5.644, "beta": 132.85}, "sites": [["Sr", "4g", 0, 0.2473, 0], ["Mn", "2c", 0, 0, 0.5], ["Nb", "2d", 0, 0.5, 0.5], ["O", "4h", 0, 0.2463, 0.5], ["O", "4i", 0.2093, 0, 0.4276], ["O", "4i", 0.3013, 0, 0.0305]], "relaxed_in": "r²SCAN+U (U = 1.7 eV on Mn)", "starting_structure": "a calculated one from the Materials Project"}, "ground_state": {"method": "r²SCAN+U", "program": "dft", "energy_above_hull_meV_per_atom": 0, "magnetic_order": "antiferromagnetic"}, "notes_on_the_results": {"notes": ["The second strongest line, at 574 cm⁻¹, is 99% as strong as the strongest, so a small error could make them change places. No line or strength counts as a value, since the structure is unstable.", "The Born charges, as means over directions and each element's atoms, are 2.53 for Sr, 4.21 for Mn, 7.39 for Nb and −2.78 for O. A line's dipole needn't follow from the mean Born charges, since their principal values run from −5.11 to −1.58 for O.", "An imaginary frequency means that in r²SCAN+U the crystal would distort along that vibration. Moving the atoms along the vibration at 46i cm⁻¹ would lower the space group to P-1."]}, "run_times": {"this_property": ["r²SCAN+U finite-difference Γ-point phonons with their ground state (20 atoms, 96 k-points, spin-polarised): 5.3 min on 16 vCPUs (AMD EPYC).", "r²SCAN+U single point with Berry-phase polarisation, 21 runs (20 atoms, 245 k-points, spin-polarised): 19 to 88 s each on 16 vCPUs, summing to 20 min.", "HSE06 single point (20 atoms, 32 k-points, spin-polarised): 4.0 min on 16 vCPUs (AMD EPYC).", "HSE06 DFPT permittivity and Born charges with their ground state (20 atoms, 32 k-points, further k-points of its own for the field's response, spin-polarised): 5.3 min on 32 vCPUs (AMD EPYC).", "Together these used 11 vCPU-hours."]}}